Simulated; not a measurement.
{"formula": "CsYMnTe3", "space_group": "Cmcm", "property": "Bader charges", "method": {"name": "r²SCAN+rVV10, with Bader's analysis of the density", "program": "our DFT code", "known_error": "In our tests on over 100 crystals, our DFT code's and VASP's mean charges of an element differed by 0.01 e in the median, and by about 0.3 e at most, in perchlorates, where our DFT code's match a calculation with all the electrons."}, "notes": ["A Bader charge is not an oxidation state: in a salt it's usually smaller, and in an alloy it also counts how the atoms share the space.", "Our own script averages the atoms' charges, and gives any maximum of the density on a bond between two like atoms of a non-metal or metalloid to those atoms.", "The values leave out spin–orbit coupling.", "The remaining notes are on the crystal's structure and ground state.", "Without a U, the gap in r²SCAN+rVV10 of a compound with moments on an open d shell can be several times too narrow.", "With spin–orbit coupling a gap in r²SCAN+rVV10 is usually too narrow, so it needn't be nearer the real one than the gap without.", "r²SCAN+rVV10 can choose the wrong magnetic order, or give one to a crystal that really has none."], "caution": "The crystal's structure or ground state is in some doubt; see the notes after the results.", "values": {"mean_charges_e": {"Cs": 0.79, "Y": 1.87, "Mn": 0.89, "Te": -1.18}, "mean_basin_volumes_Å3": {"Cs": 39.2, "Y": 16.3, "Mn": 16.1, "Te": 48.4}}, "structure": {"cell": {"a": 4.428, "b": 16.717, "c": 11.709}, "sites": [["Cs", "4c", 0, 0.2564, 0.25], ["Y", "4a", 0, 0, 0], ["Mn", "4c", 0, 0.5398, 0.25], ["Te", "4c", 0, 0.9417, 0.25], ["Te", "8f", 0, 0.3762, 0.5539]], "relaxed_in": "r²SCAN+rVV10", "starting_structure": "a calculated one, made by putting other elements into a structure from the Materials Project or the Crystallography Open Database and relaxing it with the learned potential PET-OMat"}, "ground_state": {"method": "r²SCAN+rVV10", "program": "our DFT code", "energy_above_hull_meV_per_atom": 0, "magnetic_order": "antiferromagnetic"}, "notes_on_the_results": {"notes": ["The remaining notes are on the crystal's structure and ground state.", "The ground state's band edges weren't searched for again with spin–orbit coupling, so its gap with that may be too wide."]}, "run_times": {"this_property": ["Our DFT code, r²SCAN+rVV10 single point with Bader charges (24 atoms, 48 k-points, spin-polarised): 1.9 min on 16 vCPUs (Intel Xeon)."]}}